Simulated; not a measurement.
{"property": "migration barrier of a dopant or an impurity", "host": "Ru", "host_structure": "hcp", "guest": "H", "defect": "interstitial H", "definition": "The highest point of the lowest path that was found on which the guest can travel without end in at least one direction, counted from the defect's lowest form (a form is a relaxed local minimum). As for diffusion in equilibrium, the path needn't pass through that form, though a guest that starts there has to get out of it first. The guest may take a host atom's site while that atom stays beside it (within 3.3 Å for the lowest form, unless the path has a lower one, and about 4.7 Å on the way). It leaves out the energy to form the defect, and any trapping at others.", "method": "Plane-wave PAW DFT in our DFT code, on the host's r²SCAN lattice, with the supercell fixed and all atoms free. Forms were relaxed from many starts and joined by climbing-image elastic bands, in r²SCAN at 420 eV, in 96 sites with 2×2×2 k-points. In all it took 21 relaxations and 17 bands in r²SCAN. r²SCAN's barrier is from single points on the deciding structures, at 520 eV with 4×4×4 k-points. It has no spin polarisation. There is no zero-point, thermal, spin–orbit or added dispersion term.", "known_errors": "r²SCAN missed 13 measured barriers of H, C, N and O in elemental metals by 0.18 eV on average (at worst 0.60 too high). No compound was checked. The search can miss a lower form or path. A second one, with other random starts and twice the effort, moved 3 of 97 barriers by over 0.1 eV. VASP, on the same structures, came within 0.02 eV of 18 r²SCAN barriers of closed-shell defects in hosts with a gap, on average, and 0.11 at worst.", "migration_barrier_eV": {"r2SCAN": 0.51}, "r2SCAN_barrier_is_for_travel": "along [0 0 1]", "directions": {"about": "These are r²SCAN's as relaxed, and those by extent count from form A. Directions and planes are in the conventional cell, and stand for their equivalents, which together may span more dimensions than one path does. All but the lowest had a lighter search, and so are upper bounds.", "r2SCAN_barriers_by_extent_of_travel_eV": {"along [0 0 1]": 0.52, "in all three dimensions": 0.67}}, "path": {"about": "Structures and energies here are r²SCAN's as relaxed, before the final single points, and energies count from form A. A letter stands for all of a form's copies by symmetry, and a hop may be taken either way. Up to five of the lowest forms are listed, with those on the path. Other atoms than those named may lie well off their sites.", "forms": {"A": {"r2SCAN_energy_eV": 0.0, "is": "H between the sites. Nearest to the guest are 6 Ru at 1.92 to 1.93 Å."}, "B": {"r2SCAN_energy_eV": 0.48, "is": "H between the sites. Nearest to the guest are 4 Ru at 1.73 to 1.74 Å."}}, "hops": [{"hop": 1, "between": ["A", "A"], "largest_moves": "H by 2.1 Å", "r2SCAN_energies_along_it_eV": [0.0, 0.26, 0.52, 0.4, 0.12, 0.0], "is_the_highest": true}], "a_sequence_of_hops_that_repeats": [1], "at_the_highest_saddle": "Nearest to the guest are 3 Ru at 1.67 Å."}, "r2SCAN_as_relaxed_by_sites_in_the_supercell_eV": {"96": 0.52}, "structures": {"about": "The cells are the host's r²SCAN ones. The atoms are those within 4.5 Å of the guest, in Å from it, as r²SCAN relaxed them. The saddle needn't lie beside the lowest form.", "space_group": "P6_3/mmc (194)", "conventional_cell_ang": [[2.704, 0.0, 0.0], [-1.352, 2.342, 0.0], [0.0, 0.0, 4.261]], "supercell_ang": [[10.817, 0.0, 0.0], [-5.408, 9.368, 0.0], [0.0, 0.0, 12.784]], "lowest_form": ["H 0.00 0.00 0.00", "Ru 0.00 1.59 -1.08", "Ru -1.38 -0.80 -1.08", "Ru 1.38 0.80 1.09", "Ru 0.00 -1.60 1.09", "Ru 1.39 -0.80 -1.08", "Ru -1.38 0.80 1.09", "Ru -2.71 1.56 -1.06", "Ru 2.71 -1.57 1.07", "Ru 2.72 1.56 -1.07", "Ru 0.00 3.13 1.07", "Ru 0.00 -3.14 -1.07", "Ru -2.72 -1.57 1.07", "Ru 1.35 0.78 -3.20", "Ru 0.00 -1.57 -3.20", "Ru -1.36 0.78 -3.20", "Ru 0.00 1.56 3.21", "Ru -1.35 -0.79 3.21", "Ru 1.36 -0.79 3.21", "Ru -1.35 3.90 -1.06", "Ru -4.05 -0.79 -1.06", "Ru 1.36 3.90 -1.06", "Ru 4.05 0.78 1.07", "Ru 1.35 -3.90 1.07", "Ru 2.70 3.12 1.07", "Ru -2.70 -3.13 -1.06", "Ru -2.71 3.12 1.07", "Ru -1.35 -3.90 1.07", "Ru -4.06 0.78 1.07", "Ru 4.06 -0.79 -1.06", "Ru 2.71 -3.13 -1.06", "Ru 2.70 -1.56 -3.20", "Ru 0.00 3.13 -3.20", "Ru -2.70 1.56 3.21", "Ru -2.71 -1.56 -3.20", "Ru 2.71 1.56 3.21", "Ru 0.00 -3.13 3.21"], "highest_saddle": ["H 0.00 0.00 0.00", "Ru -1.44 -0.84 0.00", "Ru 0.00 1.67 0.00", "Ru 1.45 -0.84 0.00", "Ru 0.00 -1.57 2.14", "Ru 1.36 0.79 2.14", "Ru 0.00 -1.57 -2.14", "Ru 1.36 0.79 -2.14", "Ru -1.36 0.79 2.14", "Ru -1.36 0.79 -2.14", "Ru -2.71 1.56 0.00", "Ru 0.01 -3.14 0.00", "Ru 2.72 1.57 0.00", "Ru 2.71 -1.56 2.15", "Ru 2.71 -1.56 -2.15", "Ru 0.00 3.14 2.15", "Ru -2.72 -1.57 2.15", "Ru -2.72 -1.57 -2.15", "Ru 0.00 3.14 -2.15", "Ru -4.05 -0.79 0.00", "Ru -1.35 3.90 0.00", "Ru 1.36 3.91 0.00", "Ru -2.70 -3.13 0.00", "Ru 2.71 -3.13 0.00", "Ru 4.06 -0.78 0.00"]}, "warnings_in_any_run_including_those_set_aside": {"cutoff_below_recommended": "The cutoff of 420 eV is below the recommended 500 eV.", "neb_end_point": "The last end point has a residual force of 0.158 eV/Å, so the barrier from this end point is underestimated."}, "run_times": ["a stretch of the search, which is many r²SCAN relaxations and elastic bands, in our DFT code, 3 runs (97 atoms): 3,370 to 6,438 s each on 16 vCPUs (AMD EPYC).", "r²SCAN single point, at the higher cutoff and on the finer mesh, in our DFT code, 3 runs (97 atoms): 256 to 361 s each on 16 vCPUs (AMD EPYC)."]}